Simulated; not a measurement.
{"step": "Si–H–Si → Si–Si + H on a nearby anion, in a cell of charge +1", "site": "a vacancy of O", "place": "1.8 Å into the amorphous SiO₂ from interface 1, orthorhombic Hf₀.₅Zr₀.₅O₂(100) under amorphous SiO₂", "stack": "orthorhombic Hf₀.₅Zr₀.₅O₂(100) on amorphous SiO₂", "series": ["the reactions of one O vacancy (at O254, a vacancy of O) in a stack of orthorhombic Hf₀.₅Zr₀.₅O₂(100) on amorphous SiO₂, by the reagent", "the step Si–H–Si → Si–Si + H on a nearby anion, in a cell of charge +1, at the O vacancy of amorphous SiO₂ in a stack of orthorhombic Hf₀.₅Zr₀.₅O₂(100) on amorphous SiO₂, by its depth at interface 1, orthorhombic Hf₀.₅Zr₀.₅O₂(100) under amorphous SiO₂", "Si–H–Si → Si–Si + H on a nearby anion, in a cell of charge +1, at the vacancy that O254 leaves in a stack of orthorhombic HfO₂(100) on amorphous SiO₂, and in stacks of the same bonding, by the share of Zr among Hf and Zr"], "model": "The clean cell has 261 atoms and is 11.3 × 11.3 Å in the plane. It repeats 13 Å of orthorhombic Hf₀.₅Zr₀.₅O₂ and 13 Å of amorphous SiO₂, with no vacuum. The periodic stack has 13 Å of orthorhombic Hf₀.₅Zr₀.₅O₂(100), at its own lattice, and 13 Å of amorphous SiO₂, with two abrupt interfaces and no hydrogen. The crystal's longest axis is normal to the interfaces, so it is polarised along them, and not across them. The glass was melted and quenched between the crystal's faces, with springs to keep the crystal whole, on the learned potential NEP89, and then annealed on the learned potential PET-MAD, while a restraint kept the layers from polarising along the normal. This one was chosen from 8 that r²SCAN relaxed, by their energies, gaps, built-in fields and odd coordinations. It was made with Hf, of which Zr then replaced half, in an ordered pattern. r²SCAN aged it by keeping whichever of 252 local disturbances lowered it, and relaxed its atoms and its period. It is one model of many possible local structures.", "method": "Plane-wave PAW DFT in our DFT code, with waves that fade out about a cutoff of 510 eV and end at 561, the one k-point (¼, ¼, ¼) and 0.01 eV of Gaussian smearing. A model of springs sketched routes for this step, with its possible partners and the sides from which they meet. A learned potential followed those, and proposed 4 routes. The meta-GGA r²SCAN took a single point at each one's top, and relaxed the ends of each, with all atoms free in a fixed lattice. It ran a climbing-image nudged elastic band of five inner images on 3 of them, and the one with about the lowest top is given, with a preference for the named bonds and for low ends. The screened hybrid HSE06 then relaxed that route's ends and band again. The values in the double range-separated hybrid HISS are single points on HSE06's structures. A charge's periodic images are removed by this study's own solution of Komsa and Pasquarello's model for layered dielectrics. A band edge is the bulk's in the same functional, lined up by the potential in its layer. Every functional's start, top and end were solved with a search for lower electronic states. This is one step at one site of one model, and another mechanism can be lower. The energies have no vibrations, tunnelling or temperature.", "known_errors": "Against 10 measured activation energies of H₂'s reaction with dangling bonds and of the H's loss, with zero-point terms, HSE06 was 0.35 eV off on average (16% of their size). That missed our marks, but beat predicting no change between like cases. The others' mean misses were: HISS 0.36 eV (17%), r²SCAN 0.39 eV (18%). At the Si and Ge of a channel, its barriers counted from H₂ in the gas were on average 0.33 eV too low (21%), and its energies to free an H atom 0.48 eV too high (18%). Some of the measured barriers count from H₂ dissolved in the oxide, which could move that first error by 0.1 eV (6%) either way. Those are all in Si, SiGe, SiC or SiO₂, and no other material's, passivant's or step's energy was checked. In 162 cases drawn at random, a wider search from another seed found a top over 0.1 eV lower in r²SCAN for 11, by up to 1.05 eV (65% of its barrier). In 124 cases, VASP's r²SCAN barrier on the same structures differed by 0.01 eV on average (0.9%).", "conventions": "The reaction energy is the end's less the start's. Each is this route's own local minimum, with the reactants or the products side by side, and their lowest form can lie well under it. Atoms keep their numbers in the clean stack, but for added ones and the site's own H, which follow those, and z runs across the layers. Each near atom is given in one periodic image, so a bond may cross the cell's edge. An IAO charge is an atom's charge in our DFT code's intrinsic atomic orbitals. This thin cell's gap is wider than the bulk's, so it can hold a carrier on atoms that it would leave in a thick layer.", "bonds_in_HSE06": {"broken": ["Si162–H262", "Si169–H262"], "formed": ["O135–H262", "Si162–Si169"]}, "barrier_eV": {"HSE06": 1.67, "HISS": 1.93, "r²SCAN": 1.54}, "reverse_barrier_eV": {"HSE06": 3.54, "HISS": 3.82, "r²SCAN": 3.32}, "reaction_energy_eV": {"HSE06": -1.87, "HISS": -1.89, "r²SCAN": -1.77}, "agreement_of_the_functionals": {"spread_of_the_barrier": "0.39 eV, or 23% of HSE06's barrier", "all_give_the_reaction_energy_one_sign": true}, "paths": {"HSE06": {"distance_along_it_angstrom": [0.0, 1.07, 2.08, 2.85, 3.66, 4.56, 5.38], "uncorrected_energy_eV": [0.0, 0.29, 1.67, -0.73, -1.55, -1.79, -1.84], "lengths_angstrom": {"O135–H262": [3.45, 2.79, 1.62, 0.97, 0.97, 0.96, 0.96], "Si162–Si169": [3.11, 2.99, 2.77, 2.49, 2.41, 2.4, 2.41], "Si162–H262": [1.69, 1.76, 2.41, 2.93, 3.46, 4.14, 4.9], "Si169–H262": [1.55, 1.54, 1.66, 2.21, 2.79, 3.27, 3.84], "O242–H262": [2.6, 2.55, 2.45, 2.57, 2.97, 3.37, 3.77]}}, "r²SCAN": {"distance_along_it_angstrom": [0.0, 1.0, 1.99, 2.73, 3.6, 4.35, 5.21], "uncorrected_energy_eV": [0.0, 0.27, 1.54, -0.63, -1.51, -1.69, -1.75], "lengths_angstrom": {"O135–H262": [3.42, 2.79, 1.65, 0.98, 0.97, 0.96, 0.97], "Si162–Si169": [3.09, 2.97, 2.75, 2.49, 2.4, 2.39, 2.39], "Si162–H262": [1.68, 1.8, 2.47, 2.97, 3.54, 4.11, 4.89], "Si169–H262": [1.54, 1.54, 1.65, 2.18, 2.83, 3.24, 3.83], "O242–H262": [2.59, 2.55, 2.46, 2.57, 3.02, 3.36, 3.78]}}}, "hydrogen's_vibrations_in_r²SCAN": {"moving_atoms_with_all_others_held": ["H262"], "harmonic_modes_per_cm": {"start": [740, 907, 2124], "top": ["1144i", 912, 1622], "end": [468, 794, 3629]}, "zero_point_energy_to_add_eV": {"barrier": {"H": -0.077, "D": -0.054}, "reverse_barrier": {"H": -0.146, "D": -0.103}, "reaction_energy": {"H": 0.069, "D": 0.049}}}, "rates": {"about": "Estimates as (kT/h) exp(−barrier/kT), with any zero-point term above, and with no entropy or tunnelling. They are for atoms that already lie as at that end, so the supply of a reactant isn't in them. A barrier under 0.15 eV has none, nor has a path with no top between its ends, or an end that is held or that lies over a dip. The isotope ratio is from the harmonic partition functions of the modes above. An error of 0.1 eV is a factor of 18 at 125 °C, and of 6 at 400 °C.", "forward at 125 °C": {"log10_per_second": {"HSE06": -7.2, "HISS": -10.5, "r²SCAN": -5.6}, "spread_in_decades": 4.9, "rate_over_that_with_D_for_every_moving_H": 2.1}, "forward at 400 °C": {"log10_per_second": {"HSE06": 1.2, "HISS": -0.7, "r²SCAN": 2.2}, "spread_in_decades": 2.9, "rate_over_that_with_D_for_every_moving_H": 1.7}, "reverse at 125 °C": {"log10_per_second": {"HSE06": -30.0, "HISS": -33.6, "r²SCAN": -27.3}, "spread_in_decades": 6.3, "rate_over_that_with_D_for_every_moving_H": 4.1}, "reverse at 400 °C": {"log10_per_second": {"HSE06": -12.3, "HISS": -14.4, "r²SCAN": -10.6}, "spread_in_decades": 3.8, "rate_over_that_with_D_for_every_moving_H": 2.5}}, "electrons_in_HSE06": {"gap of orthorhombic Hf₀.₅Zr₀.₅O₂, eV": 5.57, "start": {"iao_charges": {"H262": -0.23, "Si169": 1.64, "Si162": 1.77, "O242": -0.88}, "localised orbitals over the valence edge of orthorhombic Hf₀.₅Zr₀.₅O₂": [{"eV": 5.13, "spin": "both", "filling": 0.0, "largest_shares": {"H262": 0.25, "Si162": 0.19, "Si169": 0.16, "O214": 0.06}}]}, "top": {"iao_charges": {"H262": 0.15, "Si169": 1.31, "Si162": 1.64, "O242": -0.87}, "localised orbitals over the valence edge of orthorhombic Hf₀.₅Zr₀.₅O₂": [{"eV": 3.93, "spin": "both", "filling": 0.0, "largest_shares": {"Si162": 0.29, "H262": 0.23, "O135": 0.11, "Si169": 0.09}}]}, "end": {"iao_charges": {"H262": 0.42, "Si169": 1.28, "Si162": 1.44, "O242": -0.88}}}, "ends_in_HSE06": {"start": [{"atom": "H262", "bonds_angstrom": {"Si169": 1.548, "Si162": 1.686}, "bond_angles_degrees": [147.8]}, {"atom": "Si169", "bonds_angstrom": {"H262": 1.548, "O233": 1.576, "O214": 1.579, "O242": 1.629}, "bond_angles_degrees": [105.0, 107.1, 107.4, 109.5, 113.4, 113.9]}, {"atom": "Si162", "bonds_angstrom": {"O235": 1.575, "O209": 1.582, "O210": 1.588, "H262": 1.686}, "bond_angles_degrees": [94.5, 94.9, 111.0, 111.9, 115.7, 123.0]}, {"atom": "O242", "bonds_angstrom": {"Si169": 1.629, "Si154": 1.712, "Zr44": 2.561, "Hf50": 2.582}, "bond_angles_degrees": [88.2, 88.3, 98.3, 116.2, 117.1, 139.4]}], "end": [{"atom": "H262", "bonds_angstrom": {"O135": 0.963}}, {"atom": "Si169", "bonds_angstrom": {"O233": 1.623, "O214": 1.646, "O242": 1.705, "Si162": 2.405}, "bond_angles_degrees": [95.7, 100.1, 104.6, 105.8, 114.6, 131.8]}, {"atom": "Si162", "bonds_angstrom": {"O235": 1.621, "O209": 1.624, "O210": 1.628, "Si169": 2.405}, "bond_angles_degrees": [105.0, 107.9, 108.8, 109.2, 112.5, 113.4]}, {"atom": "O242", "bonds_angstrom": {"Si154": 1.704, "Si169": 1.705, "Hf50": 2.448, "Zr44": 2.62}, "bond_angles_degrees": [88.8, 95.3, 95.3, 114.8, 119.9, 133.4]}]}, "near_atoms_in_HSE06_angstrom": {"start": {"H262": [-0.41, -1.3, 0.07], "O135": [0.52, 1.83, -1.02], "Si169": [0.03, -1.13, -1.41], "Si162": [-0.43, -2.27, 1.45], "O214": [-0.77, -0.01, -2.19], "O242": [1.6, -0.72, -1.46], "O209": [0.37, -1.24, 2.34], "Si159": [2.0, 2.13, -0.48], "O237": [2.63, 0.91, 0.39], "Si154": [2.92, -0.47, -0.39], "O210": [-2.01, -2.25, 1.62], "O233": [-0.05, -2.55, -2.09], "O141": [2.61, -1.63, 0.7], "Si185": [-0.43, -0.1, 3.23], "Hf50": [0.96, 1.28, -2.95], "O196": [2.72, 1.82, -1.97], "O235": [0.11, -3.72, 1.13], "O138": [2.22, 3.45, 0.4], "O149": [-1.72, -0.91, 3.81], "Si182": [-2.79, -1.82, 3.0], "O119": [1.32, -0.48, -4.11], "Zr44": [1.91, -2.48, -3.3], "O145": [4.26, -0.56, -1.22], "O244": [0.0, 4.76, 0.03], "O250": [3.17, -2.98, -1.81], "O134": [-1.7, 4.17, -1.93], "Si186": [0.18, -4.88, 2.34], "O202": [0.35, -3.91, 3.65]}, "top, those over 0.1 Å from the start": {"H262": [0.0, 0.0, 0.0], "O135": [0.46, 1.39, -0.71], "Si169": [0.08, -1.04, -1.29], "Si162": [-0.33, -2.03, 1.27], "O214": [-0.71, -0.08, -2.32], "O242": [1.72, -0.77, -1.57], "O209": [0.45, -1.09, 2.29], "Si159": [1.94, 1.99, -0.37], "O237": [2.78, 0.84, 0.38], "Si154": [2.99, -0.54, -0.44], "O210": [-1.92, -2.01, 1.47], "O233": [-0.07, -2.51, -1.9], "Si185": [-0.37, -0.01, 3.22], "Hf50": [0.92, 1.18, -3.0], "O196": [2.53, 1.86, -1.94], "O235": [0.14, -3.54, 1.12], "O138": [2.06, 3.35, 0.46], "O149": [-1.66, -0.84, 3.76], "Si182": [-2.7, -1.74, 2.9], "Si186": [0.15, -4.73, 2.3]}, "end, those over 0.1 Å from the start": {"H262": [-0.2, 2.58, -0.6], "O135": [0.49, 1.96, -0.85], "Si169": [-0.01, -1.2, -1.18], "Si162": [-0.44, -2.02, 1.04], "O214": [-0.75, -0.04, -2.08], "O209": [0.36, -1.1, 2.11], "Si159": [2.08, 2.24, -0.44], "O210": [-2.02, -2.03, 1.43], "Si185": [-0.36, -0.06, 3.13], "Hf50": [0.93, 1.14, -3.0], "O196": [2.58, 1.85, -1.98], "O235": [0.01, -3.58, 1.09], "O138": [2.24, 3.55, 0.44], "O149": [-1.65, -0.85, 3.72], "Si182": [-2.71, -1.76, 2.88], "Si186": [0.11, -4.68, 2.3]}}, "other_routes_in_r²SCAN": ["Its top lies 0.10 eV over the given one's.", "Its top lies 0.18 eV over the given one's."], "run_times": ["r²SCAN relaxation in our DFT code (261 atoms): 148 s on 16 vCPUs (AMD EPYC).", "r²SCAN single point with a search for lower states in our DFT code (261 atoms): 239 s on 16 vCPUs (AMD EPYC).", "sketches of the reaction's routes from a model of springs: 3 s on 2 vCPUs (AMD EPYC).", "searches for saddles and their ends with a learned potential, and not DFT (261 atoms): 23 s on one shared H100.", "r²SCAN single point in our DFT code, 4 runs (261 atoms): 58 to 88 s each on 16 vCPUs (AMD EPYC).", "r²SCAN relaxation of a reaction's end in our DFT code, 8 runs (261 atoms): 194 to 783 s each on 16 vCPUs (AMD EPYC, Intel Xeon).", "r²SCAN elastic band in our DFT code, 2 runs (261 atoms): 1,260 to 1,473 s each on 16 vCPUs (AMD EPYC, Intel Xeon).", "r²SCAN elastic band in our DFT code (261 atoms): 47 s on one H100.", "r²SCAN single point with a search for lower states in our DFT code, 3 runs (261 atoms): 17 to 25 s each on one H100.", "HSE06 relaxation in our DFT code (261 atoms): 552 s on 16 vCPUs (AMD EPYC).", "HSE06 single point with a search for lower states in our DFT code (261 atoms): 51 s on one H200.", "HSE06 relaxation of a reaction's end in our DFT code (261 atoms): 19 s on one H100.", "HSE06 relaxation of a reaction's end in our DFT code (261 atoms): 1,363 s on 16 vCPUs (Intel Xeon).", "HSE06 elastic band in our DFT code (261 atoms): 131 s on one H100.", "HSE06 single point with a search for lower states in our DFT code, 3 runs (261 atoms): 54 to 60 s each on one H100.", "HISS single point with a search for lower states in our DFT code, 4 runs (261 atoms): 73 to 92 s each on one H100.", "r²SCAN displacements of hydrogen in our DFT code, 3 runs (261 atoms): 273 to 528 s each on 16 vCPUs (AMD EPYC, Intel Xeon)."]}